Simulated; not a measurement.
{"formula": "Ca10Bi4O3", "space_group": "I4/mmm", "property": "surface energy and work function", "of": {"face": "(0 0 1)", "terminations": ["Ca2O, with CaBi at 2.45 Å beneath it as cut", "CaBi, with O at 2.34 Å beneath it as cut"]}, "method": {"name": "r²SCAN+rVV10 on a slab", "program": "dft", "known_error": "In our r²SCAN tests, work functions were 0.2 eV too low on average and up to 0.7 (37 faces of 16 crystals), and five elements' mean surface energies within 21% of measurement; compounds' are untested."}, "notes": ["The surface stress is rough: in our test on one face of a metal, it went from 0.8 to 1.9 N/m with the mesh and the thickness.", "The cut breaks 17.7 Ca–Bi (3.40 Å) and 4.4 Ca–O (2.46 Å) bonds per nm², for the two new faces together.", "The slab's two sides differ, so its energy and stress are their means, and any pair of numbers is in the order of the terminations.", "The slab is bare and stoichiometric. A learned potential (PET-OMat) chose its cut and starting positions, from which r²SCAN+rVV10 relaxed it, with its middle held. A reconstruction may have been missed, and no other thickness was tried.", "The values leave out spin–orbit coupling."], "caution": "Some of these results are doubtful; see the notes after them.", "values": {"mean_surface_energy_J_per_m2": 0.31, "work_function_eV": [3.23, 2.5], "mean_tensile_surface_stress_averaged_over_directions_N_per_m": 1.7, "outer_atoms_move_out_from_slab_middle_A": [{"Ca": 0.3, "O": -0.1}, {"Ca": 0.07, "Bi": -0.13}]}, "structure": {"cell": {"a": 4.752, "c": 36.283}, "sites": [["Ca", "4c", 0, 0.5, 0], ["Ca", "4e", 0, 0, 0.0677], ["Ca", "4e", 0, 0, 0.2126], ["Ca", "8g", 0, 0.5, 0.1358], ["Bi", "4e", 0, 0, 0.3012], ["Bi", "4e", 0, 0, 0.4329], ["O", "2a", 0, 0, 0], ["O", "4e", 0, 0, 0.1318]], "relaxed_in": "r²SCAN+rVV10", "starting_structure": "a calculated one from the Alexandria database", "slab": {"atoms": 17, "thickness_A": 18.1, "surface_cell": {"a": 4.75, "b": 4.75, "gamma": 90.0}}}, "ground_state": {"method": "r²SCAN+rVV10", "program": "dft", "energy_above_hull_meV_per_atom": 82, "magnetic_order": "none"}, "notes_on_the_results": {"notes": ["The atoms of so soft a crystal can stay where the learned potential left them, with forces under the limit, so the outer atoms' moves are unsure.", "Another cut of this face gives 0.48 J/m², as the mean of its two sides."]}, "run_times": {"this_property": ["The learned potential PET-OMat, first guess at the structure, which DFT may not use (17 atoms): 8 s on 4 vCPUs (Intel Xeon).", "The learned potential PET-OMat, screening and relaxations of candidate slabs, 4 runs: from 2.1 min (at most 112 atoms, 1 face) to 3.9 min (at most 112 atoms, 12 faces) on 16 vCPUs, summing to 12 min.", "r²SCAN+rVV10 relaxation in a fixed cell, 7 runs (cell with vacuum): from 18 s (17 atoms, 64 k-points, 5 steps) to 9.2 min (102 atoms, 8 k-points, 7 steps) on 16 vCPUs, summing to 28 min.", "r²SCAN+rVV10 single point, 12 runs: from 11 s (17 atoms, 144 k-points, cell with vacuum) to 8.2 min (102 atoms, 24 k-points, cell with vacuum) on 16 vCPUs, summing to 28 min.", "Together these used 18 vCPU-hours.", "These runs were for 7 cuts of its faces together."]}}